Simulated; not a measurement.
{"formula": "CdBeTe2", "space_group": "I-42d", "property": "point defect", "of": {"defect": "interstitial H"}, "method": {"name": "r²SCAN+rVV10 supercell at one k-point, searched from several starting structures in PBEsol, corrected for its size, and set against HSE06's band edges", "program": "VASP 6.6.1, with our DFT code for the band edges and the permittivity, and pydefect 0.10.1 for the correction", "known_error": "Hydrogen's levels were 0.07 eV from measured ones on average in eight semiconductors; formation energies were 0.5 eV off for Schottky and Frenkel pairs, nearly all in halides, and a like calculation of neutral oxygen vacancies was 0.8 eV off."}, "notes": ["Charges from +1 to −1 were calculated, in a supercell of 48 atoms whose images lie 11.4 Å apart. There, at one mean-value k-point, away from Γ, VASP relaxed ten defect structures with PBEsol, and then, with r²SCAN+rVV10, the best at each charge that the defect held. A relaxation stops, often at its first step in the second functional, once it is predicted to gain under 4 meV more in the first or 8 meV in the second, and that gain is counted. One that runs out of steps may have up to 50 meV left. The size correction (after Kumagai and Oba) uses a static permittivity of 9.6 to 10.0 by axis.", "H₂ is taken as no richer than at 1000 K and 1 bar, and all else is at 0 K.", "Only its likeliest places were calculated, so a lower one may have been missed. Only the nearest neighbours are listed, so longer bonds may be left out. HSE06 often makes so wide a gap too narrow, by a few tenths of an eV or, in the widest, by over 2 eV, so levels may lie further from one edge or both than is given, and one just inside the true gap may be missed. The edges' error also passes into the formation energies of charged states, and of those with a shallow or localised carrier.", "The remaining notes are on the crystal's structure and ground state.", "The gap in r²SCAN+rVV10 is typically 20 to 30% too narrow, by our tests.", "With spin–orbit coupling a gap in r²SCAN+rVV10 is usually too narrow, so it needn't be nearer the real one than the gap without."], "structure": {"cell": {"a": 6.141, "c": 11.774}, "sites": [["Cd", "4a", 0, 0, 0], ["Be", "4b", 0, 0, 0.5], ["Te", "8d", 0.3002, 0.25, 0.125]], "relaxed_in": "r²SCAN+rVV10", "starting_structure": "a calculated one from the Alexandria database"}, "values": {"host_band_gap_eV": 2.73, "stable_charges": [1, -1], "transition_levels": [{"charges": "+1/-1", "above_valence_band_eV": 0.92, "below_conduction_band_eV": 1.81}], "formation_energy_with_fermi_level_at_valence_band_top_eV": {"+1": 1.18, "0": 2.8, "-1": 3.02}, "formation_energy_with_fermi_level_in_mid_gap_eV": 1.65, "growth_for_these_energies": {"favours_the_defect": "most", "chemical_potentials_from_elements_at_0_K_eV": {"H": -0.71}, "in_equilibrium_with": ["H₂ gas at 1000 K and 1 bar"]}}, "ground_state": {"method": "r²SCAN+rVV10", "program": "our DFT code", "energy_above_hull_meV_per_atom": 18, "magnetic_order": "none"}, "notes_on_the_results": {"notes": ["Aligned by the mean electrostatic potential, HSE06's valence-band top lies 0.25 eV below r²SCAN+rVV10's, and its conduction-band bottom 0.19 eV above r²SCAN+rVV10's, whose gap is 2.29 eV with the supercell's settings. These values leave out spin–orbit coupling, which narrows the ground state's gap by 0.26 eV. Unless it is said below, a deep level stays put while those edges move, so its depth changes by that edge's shift.", "The level (+1/−1) takes more than one electron at once (negative U), and there the charge 0 lies 0.70 eV higher.", "At a charge of +1, it has 1 Te at 1.69 Å, and one Cd atom has moved 0.7 Å away from it. At a charge of −1, it has 1 Be at 1.38 Å, and one Be atom has moved 1.3 Å towards it."]}, "run_times": {"this_property": ["Our DFT code, r²SCAN single point, 2 runs (8 atoms): 7 s (75 k-points) and 13 s (200 k-points) on 4 vCPUs (AMD EPYC).", "Our DFT code, r²SCAN single point with band energies, 3 runs (8 atoms, 75 k-points): from 10 s (bands at 9 k-points) to 19 s (bands at 49 k-points) on 4 vCPUs (AMD EPYC), summing to 39 s.", "Our DFT code, HSE06 single point with band energies (8 atoms, 75 k-points, bands at 3 k-points): 84 s on 16 vCPUs (AMD EPYC).", "Our DFT code, r²SCAN single point with band energies (8 atoms, 5×5×5 k-mesh, bands at 4 k-points): 8 s on 4 vCPUs (AMD EPYC).", "Our DFT code, r²SCAN DFPT Γ-point phonons, permittivity and Born charges with their ground state (8 atoms, 75 k-points, further k-points of its own for the field's response): 38 s on 16 vCPUs (AMD EPYC).", "pydefect, finite-size charge corrections, 10 runs: 2 to 3 s each on 4 vCPUs (Intel Xeon), summing to 21 s.", "Its runs, timed or not, include those on the perfect crystal, and any on an element, but not those behind its hull of competing phases."]}}